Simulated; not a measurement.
{"formula": "CoZrSbO6", "space_group": "P4_2nm", "property": "phonon spectrum", "method": {"name": "harmonic phonons by finite displacements in r²SCAN+U", "program": "The DFT code for the forces and phonopy 4.13 for the interpolation, with our own scripts for the force constants and sums", "known_error": "In our tests of r²SCAN on magnetic insulators, mostly with a U, the highest optical frequency at Γ, without any longitudinal shift, was typically 1% from the measured one and at worst 35% (17 crystals), and the entropy, which lacks the spins' part, up to 22% too low (4)."}, "notes": ["The force constants are from frozen waves at 8 distinct wavevectors, on a superlattice that is at least 9 Å across.", "Its magnetic state has less symmetry than its space group, as has any distortion that comes with it, which can split modes, and where it makes two kinds of one named point, the softer is listed.", "The LO–TO splitting is from Born charges and ε∞ found by perturbation theory with PBEsol+U, on the crystal as relaxed in PBEsol+U, with a U of 3.32 eV on Co, so the longitudinal modes and the highest frequency are less sure than the rest.", "On a superlattice under 10 Å across the displacements may be off by 5% or more, since it has few of the long waves on which they rest.", "The sums over the modes are given whether or not the crystal survives to each temperature, and leave out anharmonicity, thermal expansion and the spins' part.", "An instability between the calculated wavevectors could be missed, as could a weak one to a uniform strain.", "The Debye temperature is that of a Debye spectrum with the same mean frequency, and can lie far from the usual one, which rests on the sound waves.", "The dispersion's lines are in the reciprocal axes of the conventional cell, and run from Γ up to the wave that doubles the primitive cell. A point with * is interpolated, which is least sure for the lowest branches, and can make a real mode imaginary. At ζ = 0 the longitudinal modes have their shift for that direction. On a superlattice under 10 Å across, a low mode with * can be off by half or more, as one was in our test of HfVGe. The moments make some equivalent directions unlike. Each line is only one of those, and its indices don't say which.", "The values leave out spin–orbit coupling.", "The remaining notes are on the crystal's structure and ground state.", "In our tests on oxides, the gap in r²SCAN with a U missed measured ones by 0.5 eV on average, and was about as often too wide as too narrow.", "r²SCAN+U can choose the wrong magnetic order, or give one to a crystal that really has none."], "structure": {"cell": {"a": 4.704, "c": 9.405}, "sites": [["Co", "2a", 0, 0, 0], ["Zr", "2a", 0, 0, 0.3307], ["Sb", "2a", 0, 0, 0.6681], ["O", "4c", 0.1878, 0.1878, 0.832], ["O", "4c", 0.2008, 0.2008, 0.5089], ["O", "4c", 0.2029, 0.2029, 0.1654]], "relaxed_in": "r²SCAN+U (U = 2.3 eV on Co)", "starting_structure": "a calculated one from the Alexandria database"}, "values": {"has_imaginary_modes": false, "highest_frequency_cm-1": 796, "optical_frequencies_at_gamma_cm-1": [82, 82, 122, 125, 125, 148, 185, 185, 189, 216, 216, 240, 247, 255, 255, 268, 268, 270, 281, 291, 291, 293, 311, 311, 326, 374, 380, 402, 409, 409, 435, 435, 454, 454, 479, 494, 500, 502, 502, 538, 565, 565, 593, 621, 631, 631, 647, 677, 683, 777, 796], "frequencies_at_zone_boundary_cm-1": {"Z": [56, 56, 68, 68, 128, 128, 139, 139, 149, 149, 170, 170, 209, 209, 227, 227, 239, 239, 286, 286, 290, 290, 296, 296, 300, 300, 319, 319, 391, 391, 412, 412, 433, 433, 453, 453, 487, 487, 501, 501, 513, 513, 566, 566, 606, 606, 631, 631, 654, 654, 681, 681, 790, 790], "A": [58, 59, 89, 89, 131, 131, 156, 181, 181, 183, 196, 208, 208, 209, 236, 236, 241, 246, 257, 257, 264, 280, 291, 300, 320, 323, 323, 328, 363, 363, 398, 415, 415, 430, 444, 461, 462, 462, 465, 472, 472, 514, 514, 523, 569, 569, 628, 628, 646, 653, 739, 744, 783, 784], "M": [59, 59, 88, 88, 118, 118, 143, 143, 163, 163, 203, 203, 242, 242, 244, 244, 266, 266, 271, 271, 274, 274, 297, 297, 300, 300, 315, 315, 355, 355, 404, 404, 417, 417, 451, 451, 461, 461, 475, 475, 504, 504, 517, 517, 567, 567, 628, 628, 650, 650, 740, 740, 784, 784], "X": [105, 105, 132, 133, 146, 146, 148, 149, 163, 163, 179, 179, 211, 211, 225, 226, 252, 252, 267, 267, 275, 275, 303, 303, 308, 308, 338, 338, 366, 366, 393, 393, 433, 433, 444, 445, 454, 454, 501, 501, 513, 513, 548, 548, 605, 606, 635, 635, 662, 662, 734, 734, 772, 772], "R": [118, 118, 125, 125, 138, 138, 154, 154, 168, 168, 188, 188, 220, 220, 224, 224, 250, 250, 262, 262, 266, 266, 276, 276, 328, 328, 342, 342, 361, 361, 388, 388, 434, 434, 439, 439, 473, 473, 499, 499, 512, 512, 548, 548, 604, 604, 638, 638, 655, 655, 750, 750, 758, 758]}, "dispersion_cm-1": {"(ζ, 0, 0)": {"ζ = 0": [0, 0, 0, 82, 89, 122, 125, 136, 148, 185, 189, 201, 216, 234, 240, 247, 255, 267, 268, 270, 281, 283, 291, 293, 304, 311, 326, 354, 374, 380, 402, 409, 409, 435, 435, 454, 479, 494, 500, 501, 502, 507, 538, 565, 589, 593, 621, 631, 647, 677, 683, 734, 777, 796], "ζ = 1/4*": [65, 88, 107, 107, 118, 122, 138, 143, 151, 181, 185, 192, 203, 208, 239, 242, 246, 256, 271, 275, 289, 291, 297, 298, 305, 311, 317, 357, 362, 378, 384, 408, 422, 434, 436, 448, 465, 472, 499, 501, 520, 531, 535, 542, 590, 608, 609, 641, 664, 677, 690, 748, 766, 789], "ζ = 1/2": [105, 105, 132, 133, 146, 146, 148, 149, 163, 163, 179, 179, 211, 211, 225, 226, 252, 252, 267, 267, 275, 275, 303, 303, 308, 308, 338, 338, 366, 366, 393, 393, 433, 433, 444, 445, 454, 454, 501, 501, 513, 513, 548, 548, 605, 606, 635, 635, 662, 662, 734, 734, 772, 772]}, "(ζ, ζ, 0)": {"ζ = 0": [0, 0, 0, 82, 89, 122, 125, 136, 148, 185, 189, 201, 216, 234, 240, 247, 255, 267, 268, 270, 281, 283, 291, 293, 304, 311, 326, 354, 374, 380, 402, 409, 409, 435, 435, 454, 479, 494, 500, 501, 502, 507, 538, 565, 589, 593, 621, 631, 647, 677, 683, 734, 777, 796], "ζ = 1/4*": [65, 85, 86, 119, 135, 135, 144, 157, 163, 171, 185, 190, 212, 218, 221, 246, 247, 262, 267, 270, 283, 289, 293, 302, 304, 310, 323, 346, 349, 377, 380, 416, 419, 425, 446, 451, 464, 472, 477, 502, 508, 511, 530, 563, 570, 604, 628, 630, 645, 676, 715, 749, 758, 796], "ζ = 1/2": [59, 59, 88, 88, 118, 118, 143, 143, 163, 163, 203, 203, 242, 242, 244, 244, 266, 266, 271, 271, 274, 274, 297, 297, 300, 300, 315, 315, 355, 355, 404, 404, 417, 417, 451, 451, 461, 461, 475, 475, 504, 504, 517, 517, 567, 567, 628, 628, 650, 650, 740, 740, 784, 784]}, "(0, 0, ζ)": {"ζ = 0": [0, 0, 0, 82, 82, 122, 125, 125, 148, 185, 185, 189, 216, 216, 240, 247, 255, 255, 268, 268, 278, 281, 291, 291, 304, 311, 311, 326, 374, 402, 409, 409, 435, 435, 454, 454, 479, 492, 500, 502, 502, 531, 565, 565, 593, 621, 631, 631, 634, 647, 677, 684, 781, 796], "ζ = 1/4*": [34, 34, 71, 78, 78, 127, 127, 130, 163, 174, 177, 177, 207, 221, 221, 245, 245, 250, 263, 279, 279, 290, 290, 302, 308, 308, 314, 317, 381, 399, 411, 411, 434, 434, 453, 453, 481, 491, 501, 501, 503, 525, 566, 566, 597, 614, 631, 631, 643, 654, 678, 683, 784, 795], "ζ = 1/2": [56, 56, 68, 68, 128, 128, 139, 139, 149, 149, 170, 170, 209, 209, 227, 227, 239, 239, 286, 286, 290, 290, 296, 296, 300, 300, 319, 319, 391, 391, 412, 412, 433, 433, 453, 453, 487, 487, 501, 501, 513, 513, 566, 566, 606, 606, 631, 631, 654, 654, 681, 681, 790, 790]}}, "density_of_states": {"bin_width_cm-1": 40, "percent_of_modes": [0, 2, 5, 8, 8, 6, 10, 9, 5, 4, 6, 7, 7, 4, 3, 5, 4, 1, 3, 3]}, "mean_frequency_cm-1": 372, "mean_frequency_by_element_cm-1": {"Co": 228, "Zr": 210, "Sb": 234, "O": 446}, "debye_temperature_of_the_mean_frequency_K": 714, "widest_gap_cm-1": 0, "zero_point_energy_meV_per_atom": 69.2, "vibrational_free_energy_meV_per_atom": {"50 K": 69, "100 K": 68, "200 K": 60, "298 K": 45, "600 K": -36, "1000 K": -198}, "vibrational_entropy_J_per_K_mol_atoms": {"50 K": 0.8, "100 K": 3.8, "200 K": 11.2, "298 K": 17.9, "600 K": 32.7, "1000 K": 44.8}, "isochoric_heat_capacity_J_per_K_mol_atoms": {"50 K": 2.1, "100 K": 7.0, "200 K": 14.6, "298 K": 18.8, "600 K": 23.0, "1000 K": 24.2}, "isochoric_specific_heat_at_298_K_J_per_g_K": 0.459, "mean_on_site_force_constant_N_per_m": {"Co": 214, "Zr": 315, "Sb": 538, "O": 218}, "rms_displacement_along_one_axis_at_298_K_Å": {"Co": 0.066, "Zr": 0.066, "Sb": 0.054, "O": 0.075}, "rms_displacement_along_one_axis_at_0_K_Å": {"Co": 0.039, "Zr": 0.034, "Sb": 0.029, "O": 0.054}, "rms_displacement_by_axis_at_298_K_Å": {"Co": {"c": 0.057, "perpendicular to c": 0.07}, "Zr": {"c": 0.058, "perpendicular to c": 0.07}, "Sb": {"c": 0.051, "perpendicular to c": 0.056}, "O": {"c": 0.068, "perpendicular to c": 0.079}}}, "ground_state": {"method": "r²SCAN+U", "program": "dft", "energy_above_hull_meV_per_atom": 79, "magnetic_order": "antiferromagnetic", "kind_of_order_is_decided_in_this_method": false}, "notes_on_the_results": {"notes": ["The optical frequencies at Γ are without the shift of the longitudinal modes, which takes none above the highest.", "The zone's boundary is listed only where a wave doubles the cell. The softest mode there has 46% of its kinetic energy on Zr, 26% on Sb, 16% on Co and 12% on O, and moves the atoms mostly perpendicular to c. Zr moves furthest.", "The spectrum has no gap wider than 6 cm⁻¹.", "The forces are those of its calculated antiferromagnetic order at 0 K."]}, "run_times": {"this_property": ["r²SCAN+U single point, 244 runs (spin-polarised): from 53 s (36 atoms, 64 k-points) to 11 min (72 atoms, 32 k-points) on 16 vCPUs, summing to 16 h.", "PBEsol+U single point, 2 runs (36 atoms, 24 k-points, spin-polarised): 25 to 58 s each on 4 vCPUs.", "PBEsol+U single point (36 atoms, 90 k-points, spin-polarised): 42 s on 16 vCPUs (Intel Xeon).", "PBEsol+U search for the lowest filling of the orbitals (36 atoms, 12 k-points, spin-polarised, light settings): 5.5 min on 4 vCPUs (Intel Xeon).", "PBEsol+U relaxation (36 atoms, 24 k-points, spin-polarised, 6 steps): 36 s on 16 vCPUs (Intel Xeon).", "PBEsol+U single point with band energies, 2 runs (36 atoms, 90 k-points, spin-polarised): 59 s (bands at 22 k-points) and 94 s (bands at 67 k-points) on 16 vCPUs (Intel Xeon).", "PBEsol+U DFPT permittivity and Born charges with their ground state (36 atoms, 60 k-points, further k-points of its own for the field's response, spin-polarised): 4.4 min on 16 vCPUs (Intel Xeon).", "phonopy, phonon spectrum and thermal properties from given force constants (18 atoms): 4 s on 4 vCPUs (AMD EPYC).", "phonopy, phonon density of states from given force constants (18 atoms): 2 s on 4 vCPUs (AMD EPYC).", "phonopy, phonon dispersion from given force constants (18 atoms): 2 s on 4 vCPUs (AMD EPYC).", "Together these used 251 vCPU-hours."]}}